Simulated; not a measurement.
{"formula": "KLiScBr5", "space_group": "C2/c", "property": "refractive index and optical absorption", "method": {"name": "r²SCAN+rVV10 by independent particles, moved to HSE06's gap, without excitons, local fields, phonons or spin–orbit coupling", "program": "dft", "known_error": "In our tests on 54 crystals with direct gaps over 1.2 eV, it missed the refractive index measured below the gap by 3% on average, while Abbe numbers were about a quarter too high, and absorption near the edge was often only half the measured."}, "notes": ["The onsets rest on HSE06's gap, which is too narrow in such halides, and leave out excitons, which lower a real edge and so take back part of that error. In our tests on five, that gap lay from 1.5 eV under the measured edge of absorption to 0.3 above it.", "Coordinates of k are in the reciprocal axes of the conventional cell.", "The remaining notes are on the crystal's structure and ground state.", "The gap of a halide in r²SCAN+rVV10 is typically 25 to 35% too narrow, by our tests."], "caution": "Some of these results are doubtful; see the notes after them.", "structure": {"cell": {"a": 8.703, "b": 12.08, "c": 9.862, "beta": 110.4}, "sites": [["K", "4e", 0, 0.3571, 0.25], ["Li", "4e", 0, 0.6871, 0.25], ["Sc", "4a", 0, 0, 0], ["Br", "4e", 0, 0.0828, 0.25], ["Br", "8f", 0.1172, 0.1944, 0.6075], ["Br", "8f", 0.196, 0.4302, 0.9501]], "relaxed_in": "r²SCAN+rVV10", "starting_structure": "a calculated one from the Alexandria database"}, "values": {"refractive_index_at_long_wavelengths": 1.81, "electronic_permittivity": 3.27, "refractive_index_at_589_nm": 1.86, "refractive_index_at_589_nm_by_polarisation": {"nearly perpendicular to the ab plane": 1.85, "at 6° from a": 1.86, "along b": 1.86}, "birefringence_at_long_wavelengths": 0.013, "birefringence_at_589_nm": 0.014, "abbe_number": 22, "onset_of_direct_absorption_at_1_per_μm_eV": 4.43, "onset_above_band_gap_eV": 0.13, "onset_of_direct_absorption_at_10_per_μm_eV": 4.61, "direct_absorption_at_589_nm_per_μm": 0, "efficiency_of_an_ideal_solar_cell_0.5_μm_thick_by_direct_absorption_percent": 0.0}, "ground_state": {"method": "r²SCAN+rVV10", "program": "dft", "energy_above_hull_meV_per_atom": 38, "magnetic_order": "none"}, "notes_on_the_results": {"notes": ["Every transition is moved up by 0.96 eV, which makes the least direct gap 4.30 eV, as in HSE06. That is also its band gap.", "The transition across r²SCAN+rVV10's least direct gap, at a point near k = (0, 0.2, 0), is weak: its Kane energy 2|p|²/m is 0.06 eV, as a mean over polarisations. The first transition at that point whose mean Kane energy is 1 eV or more lies 0.57 eV higher.", "The polarisations' onsets lie close together: their spread, from where one reaches 1 per μm to where all do, is 0.05 eV.", "Up to 11 eV, the mean ε₂, smoothed by 0.1 eV, has peaks of 4.0 at 4.9 eV, 2.5 at 6.3 eV, 2.3 at 7.4 eV and 3.8 at 10.5 eV.", "Spin–orbit coupling, which is left out, narrows the band gap by 0.09 eV, and may move the onsets by as much."]}, "run_times": {"this_property": ["HSE06 single point with band energies (16 atoms, 12 k-points, bands at 6 k-points): 23 s on 16 vCPUs (Intel Xeon).", "r²SCAN+rVV10 single point with independent-particle optics (16 atoms, 45 k-points, 153 bands, k·p interpolation between the k-points): 2.8 min on 4 vCPUs (Intel Xeon).", "r²SCAN+rVV10 single point with independent-particle optics (16 atoms, 45 k-points, 1 k-point for the optics, 46 empty bands): 30 s on 16 vCPUs (Intel Xeon).", "Together these used 25 vCPU-minutes."]}}